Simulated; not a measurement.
{"formula": "CaH2P4O12", "space_group": "P2_1/c", "property": "electric field gradients and quadrupole couplings", "method": {"name": "r²SCAN", "program": "dft", "known_error": "In our tests on 74 crystals, 83 quadrupole couplings of various elements lay typically 10% from the measured ones, and within 25% four times in five, though small ones can be far off."}, "notes": ["The gradients are for atoms at rest. Vzz is the tensor's principal value of largest size. A coupling is the size of eQVzz/h, for the isotope's tabulated quadrupole moment Q (Stone, IAEA, INDC(NDS)-0833, 2021). A site's number counts its element's sites in the structure's order.", "Our tests had no ²H. Where water or a CH₃, NH₃ or NH₄ group turns, a measured coupling is an average, and can be far smaller.", "The remaining notes are on the crystal's structure and ground state.", "The gap in r²SCAN is typically 20 to 30% too narrow, by our tests."], "structure": {"cell": {"a": 5.71, "b": 9.687, "c": 8.859, "beta": 92.49}, "sites": [["Ca", "2a", 0, 0, 0], ["H", "4e", 0.1937, 0.0434, 0.331], ["P", "4e", 0.288, 0.7126, 0.8022], ["P", "4e", 0.3862, 0.2222, 0.4382], ["O", "4e", 0.1385, 0.6931, 0.3858], ["O", "4e", 0.1776, 0.1286, 0.396], ["O", "4e", 0.1883, 0.5859, 0.7274], ["O", "4e", 0.3276, 0.1314, 0.9565], ["O", "4e", 0.4217, 0.6949, 0.1824], ["O", "4e", 0.4998, 0.6549, 0.9121]], "relaxed_in": "r²SCAN", "starting_structure": "a measured one from the Crystallography Open Database"}, "values": {"sites": {"Ca": {"Vzz_1e21_V_per_m2": 2.32, "asymmetry": 0.68, "isotope": "43Ca", "quadrupole_coupling_size_MHz": 2.29, "highest_NQR_line_MHz": 0.467}, "H": {"Vzz_1e21_V_per_m2": 2.39, "asymmetry": 0.06, "isotope": "2H", "quadrupole_coupling_size_MHz": 0.165, "highest_NQR_line_MHz": 0.126}, "P1": {"Vzz_1e21_V_per_m2": -8.39, "asymmetry": 0.56}, "P2": {"Vzz_1e21_V_per_m2": -6.35, "asymmetry": 0.45}, "O1": {"Vzz_1e21_V_per_m2": 8.26, "asymmetry": 0.08, "Vzz_axis": "towards a neighbouring P", "isotope": "17O", "quadrupole_coupling_size_MHz": 5.11, "highest_NQR_line_MHz": 1.53}, "O2": {"Vzz_1e21_V_per_m2": 12.4, "asymmetry": 0.59, "Vzz_axis": "at 32° to the line to its nearest atom, an H", "isotope": "17O", "quadrupole_coupling_size_MHz": 7.69, "highest_NQR_line_MHz": 2.18}, "O3": {"Vzz_1e21_V_per_m2": 8.72, "asymmetry": 0.39, "Vzz_axis": "towards a neighbouring P", "isotope": "17O", "quadrupole_coupling_size_MHz": 5.4, "highest_NQR_line_MHz": 1.57}, "O4": {"Vzz_1e21_V_per_m2": 7.78, "asymmetry": 0.07, "Vzz_axis": "towards a neighbouring P", "isotope": "17O", "quadrupole_coupling_size_MHz": 4.82, "highest_NQR_line_MHz": 1.44}, "O5": {"Vzz_1e21_V_per_m2": 13.9, "asymmetry": 0.29, "Vzz_axis": "at 23° to its shortest bond (to P)", "isotope": "17O", "quadrupole_coupling_size_MHz": 8.62, "highest_NQR_line_MHz": 2.54}, "O6": {"Vzz_1e21_V_per_m2": 13.2, "asymmetry": 0.39, "Vzz_axis": "at 25° to its shortest bond (to P)", "isotope": "17O", "quadrupole_coupling_size_MHz": 8.15, "highest_NQR_line_MHz": 2.38}}}, "ground_state": {"method": "r²SCAN", "program": "dft", "energy_above_hull_meV_per_atom": 0, "magnetic_order": "none"}, "notes_on_the_results": {"notes": ["By Löwdin's projections, O2's p orbital along the axis of Vzz holds 1.46 electrons, and the two across it 1.80 each on average; O5's p orbital along the axis of Vzz holds 1.47 electrons, and the two across it 1.81 each on average; O6's p orbital along the axis of Vzz holds 1.48 electrons, and the two across it 1.80 each on average. These counts move charge from anions to cations, so they compare only between sites with like neighbours, and to about 0.03 electron. In our tests such counts followed large changes of a gradient, but not always those of about 10%."]}, "run_times": {"this_property": ["r²SCAN single point with electric field gradients (38 atoms, 84 k-points): 13 s on 16 vCPUs (AMD EPYC).", "r²SCAN single point (38 atoms, 84 k-points): 27 s on 16 vCPUs (AMD EPYC).", "Together these used 11 vCPU-minutes."]}}